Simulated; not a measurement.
{"formula": "La2ZnPtO6", "space_group": "R-3", "property": "lattice thermal conductivity", "of": {"temperature_K": 300}, "method": {"name": "the phonons' Boltzmann equation with three-phonon, four-phonon and isotope scattering, and wave-like tunnelling between branches, on forces from r²SCAN", "program": "The DFT code, phono3py 4.13 and FourPhonon 1.3, with our own scripts for the force constants", "known_error": "In our tests near 300 K, some in PBEsol, crystals that were too anharmonic for this method or had imaginary modes came out at 0.3 to 4 times the measured value."}, "notes": ["The crystal is taken as perfectly ordered, and any mixing of its elements on one kind of site, as in a solid solution, would usually lower the conductivity, and greatly if their masses differ widely.", "Wavevectors q are in the reciprocal axes of the conventional cell.", "The values leave out spin–orbit coupling.", "The remaining notes are on the crystal's structure and ground state.", "The gap of an oxide of Zn, Cd, In or tetravalent Sn in r²SCAN is often half the real one."], "caution": "Some of these results are doubtful; see the notes after them.", "structure": {"cell": {"a": 5.708, "c": 13.307}, "sites": [["La", "6c", 0, 0, 0.2507], ["Zn", "3a", 0, 0, 0], ["Pt", "3b", 0, 0, 0.5], ["O", "18f", 0.0047, 0.4204, 0.2497]], "relaxed_in": "r²SCAN", "starting_structure": "a calculated one, made by putting other elements into a structure from the Materials Project or the Crystallography Open Database and relaxing it with the learned potential PET-OMat"}, "values": {"conductivity_W_per_m_K": null}, "ground_state": {"method": "r²SCAN", "program": "dft", "energy_above_hull_meV_per_atom": 12, "magnetic_order": "none"}, "notes_on_the_results": {"notes": ["The conductivity isn't settled, since at 300 K the calculated widths of its phonons are on average 11.4% of their frequencies, and we trust this perturbation theory only up to 8%. Without four-phonon scattering, whose calculated rates are unsure once they are so high, the mean width would be 4.7%. The fitted force constants give no imaginary phonon.", "The solution itself came to 1.26 W/(m K), as a mean over directions. That and the figures below may be far off, and count as no values. In our tests, crystals that were too anharmonic mostly came out at 0.4 to 0.9 times their measured conductivities, but CuI at 4 times. The force constants were fitted to the forces in 142 randomly displaced supercells, with Born charges found by perturbation theory with r²SCAN.", "By direction, the solution came to 1.27 W/(m K) in the plane of a and b, and 1.23 along c.", "The heat capacity is 2.71 MJ/(m³ K). In displacements as large as classical thermal motion's, the cubic forces are 16% of the harmonic ones. The strongest bonds set that figure, which says little of a loosely held atom. Over all the modes, most of which carry little heat, the phonons' widths are on average 11.4% of their frequencies, and would be 4.7% without four-phonon scattering. Four-phonon collisions make 34% of the scattering of those that carry the heat.", "Half of the heat is carried by phonons below 124 cm⁻¹, and nine tenths below 564, in a spectrum that reaches 673 and whose widest gap runs from 477 to 521. Half is carried by free paths of over 1.00 nm, in modes that hold 6.3% of the heat capacity. Half is carried by phonons that are faster than 2.1 km/s, and half by those that live longer than 0.50 ps. These medians follow whichever modes still carry the heat, so more scattering can raise them.", "By frequency, in steps of 100 cm⁻¹ from zero, the shares of the heat are 44, 20, 8, 5, 6 and 13%, with 3% above 600. By branch, counted from the lowest at each wavevector, the first 6 carry 13, 22, 3, 2, 4 and 3%, and the other 24 together 53%.", "These are the 8 modes with the largest shares of the heat on this mesh of 1,215 wavevectors, each with its number of equivalent wavevectors, its frequency, speed and lifetime, and their joint share: branch 2 at q = (1/9, 0, 1/5), ×6, 25 cm⁻¹, 2.8 km/s, 13 ps, 3.6%; branch 2 at q = (1/9, 0, 0), ×6, 22 cm⁻¹, 2.8 km/s, 7.6 ps, 2.7%; branch 1 at q = (1/9, 0, 0), ×6, 18 cm⁻¹, 2.4 km/s, 9.8 ps, 2.5%; branch 1 at q = (1/9, 0, 1/5), ×6, 24 cm⁻¹, 2.7 km/s, 6.5 ps, 1.7%; branch 2 at q = (0, 1/9, 1/5), ×6, 24 cm⁻¹, 2.6 km/s, 5.5 ps, 1.3%; branch 1 at q = (0, 1/9, 1/5), ×6, 23 cm⁻¹, 2.6 km/s, 5.1 ps, 1.3%; branch 2 at q = (1/9, 1/9, 1/5), ×6, 39 cm⁻¹, 2.6 km/s, 5.0 ps, 1.0%; branch 2 at q = (1/9, 1/9, 0), ×6, 34 cm⁻¹, 2.6 km/s, 4.7 ps, 0.9%. The modes nearest Γ also stand for the longer waves that the mesh misses, so their shares, and those of the lowest frequencies, depend on the mesh. The four-phonon rates are sampled at random, so the lifetime and share of a mode that is scattered mostly that way can be far off.", "It would be 64% higher without four-phonon scattering, the same with one isotope of each element, and 1% lower by relaxation times, which treat every collision as resisting the flow. Tunnelling between modes gives 41% of it, or 0.51 W/(m K), which is left out of the shares of the heat above. Our own correction for the longest sound waves, which phono3py's mesh samples poorly, gives 4% of the conductivity. In grains of 100 nm, whose walls scatter every phonon, it is 1.22 W/(m K), or 97% as much. That includes 0.51 W/(m K) of tunnelling, which was calculated again with the walls' scattering added to the modes' widths. Of the heat in those grains, tunnelling aside, half is carried below 133 cm⁻¹ and nine tenths below 565, and the lowest three branches carry 35%. With tunnelling, the conductivity within such a grain is 1.23 W/(m K) along a, 1.23 along b and 1.20 along c. Tunnelling isn't calculated again for the mean values without four-phonon scattering and with one isotope of each element, but is held at 0.51 W/(m K).", "By the fitted force constants, the lowest optical mode at Γ is 50 cm⁻¹, with 71% of its kinetic energy on O and 29% on La; and the lowest mode of the waves that double the cell, at q = (1/2, 0, 1/2), is 54 cm⁻¹, with 64% of its kinetic energy on La and 31% on O. A mode can be low because its atoms are heavy, so these shares needn't show which atom is held most loosely.", "At 300 K its phonons are strongly damped. Heat then also shifts their frequencies, which is left out, and can change the value by a third or more.", "A separate calculation of its harmonic spectrum, by frozen waves, found no imaginary mode at its own wavevectors.", "The remaining notes are on the crystal's structure and ground state.", "The crystal lies 12 meV per atom above another structure of this formula, one built by analogy with a form of Pr₂ZnPtO₆, in space group P2_1/c."]}, "run_times": {"this_property": ["Drawing of randomly displaced supercells: 2 s on 4 vCPUs (AMD EPYC).", "r²SCAN single point, 24 runs (50 atoms): from 7 s (9 k-points) to 17 s (16 k-points) on 16 vCPUs (AMD EPYC), summing to 4.3 min.", "r²SCAN single point, 122 runs: from 10 s (30 atoms, 9 k-points) to 27 s (50 atoms, 2×2×2 k-mesh) on 4 vCPUs (AMD EPYC), summing to 37 min.", "r²SCAN DFPT permittivity and Born charges with their ground state (10 atoms, 5×5×5 k-mesh, further k-points of its own for the field's response): 20 s on 16 vCPUs (AMD EPYC).", "phono3py and FourPhonon, phonon Boltzmann transport with three-phonon scattering and randomly sampled four-phonon processes, after a fit of force constants to given forces (10 atoms, 1,215 three-phonon q-points): 4.4 min on 16 vCPUs (AMD EPYC).", "Together these used 4.9 vCPU-hours."]}}